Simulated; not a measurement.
{"formula": "EuUO3", "space_group": "Pnma", "property": "orbital make-up of the electronic states", "method": {"name": "r²SCAN+U (U = 1 eV on uranium), with Löwdin's projections of the states", "program": "dft", "known_error": "We haven't tested it with a U on an f shell, and without a U another choice of orbitals often changes a share by 10 to 60% of itself, and typically moves a centre by 0.1 eV, or by 0.3 for an early metal's d and 0.7 for a metal's p."}, "notes": ["The DFT code projects the states on free atoms' orbitals, made orthogonal by Löwdin's method, and our own script averages over energy, so counts and shares are approximate.", "A shell's centre is the mean energy of the middle 80% of its filled states, over all its element's atoms, and its marks are the means around their 10% and 90% points. Its count includes its share of the bonds, so a formally empty shell has one too.", "What a shell has below the lowest energy that is counted, as in the 2s bands of N, O and F, is left out, so its count can be short.", "Energies are from the valence-band top, and states are counted down to −12 eV. A shell may have gaps between its marks, so its centre is a mean and needn't be a level. Weight in a distant band can pull a mark far out, and the centre too.", "The U lowers the filled states of the shell that it acts on and raises the empty ones, so these figures depend on its size.", "In reality the 5f states of U are much changed by spin–orbit coupling and by correlation, which are left out, so their figures are only a rough guide.", "The shares of the highest filled and the lowest empty state are means over any states that are degenerate with them. Those within 0.3 eV can differ, since a flatter band nearby can outweigh that state.", "The rest of the states lies in shells that aren't named, such as most elements' outer s, or in no orbital, as between the atoms. Most metals' empty p shells aren't projected on, so their neighbours' counts and shares take in part of that weight.", "The d shells of Eu and U are wide enough to take in part of the neighbours' states, so their weight in the filled states can be too high.", "These states are calculated without spin–orbit coupling, which would split Eu 4f, and could mix or swap the make-up of the band edges.", "The remaining notes are on the crystal's structure and ground state.", "r²SCAN can make the volume of a compound of divalent Eu 5% too small.", "The ground state's moments on uranium are the spins alone, without the orbital moments that spin–orbit coupling brings. The real moments on uranium, and their order, may be quite different, or they may vanish.", "r²SCAN puts europium's filled 4f states too high, so the real gap may be much wider than r²SCAN's.", "The ground state's two gaps alone don't show whether spin–orbit coupling has inverted the bands.", "With spin–orbit coupling a gap in r²SCAN+U is usually too narrow, unless the bands are inverted, so it needn't be nearer the real one than the gap without.", "r²SCAN+U can choose the wrong magnetic order, or give one to a crystal that really has none."], "caution": "The crystal's structure or ground state is in some doubt; see the notes after the results.", "structure": {"cell": {"a": 6.151, "b": 8.576, "c": 6.013}, "sites": [["Eu", "4c", 0.0494, 0.25, 0.4853], ["U", "4a", 0, 0, 0], ["O", "4c", 0.4473, 0.25, 0.6246], ["O", "8d", 0.1975, 0.5643, 0.6973]], "relaxed_in": "r²SCAN+U (U = 1 eV on uranium)", "starting_structure": "a calculated one from the Materials Project"}, "values": {"filled_shells": {"Eu 5d": {"electrons_per_atom": 0.8, "centre_eV": -5.27, "lower_mark_eV": -6.4, "upper_mark_eV": -3.1}, "Eu 4f": {"electrons_per_atom": 6.9, "centre_eV": -0.11, "lower_mark_eV": -0.2, "upper_mark_eV": 0.0}, "U 6d": {"electrons_per_atom": 1.4, "centre_eV": -5.91, "lower_mark_eV": -6.7, "upper_mark_eV": -4.4}, "U 5f": {"electrons_per_atom": 2.8, "centre_eV": -1.99, "lower_mark_eV": -5.2, "upper_mark_eV": -0.8}, "O 2p": {"electrons_per_atom": 4.7, "centre_eV": -5.14, "lower_mark_eV": -6.4, "upper_mark_eV": -4.1}}, "shares_within_0.3_eV_of_the_valence_band_top_percent": {"Eu 4f": 96, "U 5f": 2, "O 2p": 1, "Eu 5d": 1}, "shares_within_0.3_eV_of_the_conduction_band_bottom_percent": {"U 5f": 74, "Eu 5d": 11, "Eu 4f": 7, "U 6d": 4, "O 2p": 3, "the rest": 2}, "shares_of_the_highest_filled_state_percent": {"Eu 4f": 93, "U 5f": 3, "O 2p": 2, "Eu 5d": 1, "the rest": 1}, "shares_of_the_lowest_empty_state_percent": {"U 5f": 77, "Eu 5d": 17, "Eu 4f": 4, "O 2p": 1, "the rest": 1}, "other_spins_edge_below_the_valence_band_top_eV": 3.68, "other_spins_edge_above_the_conduction_band_bottom_eV": 1.06, "top_and_bottom_have_opposite_spins": false}, "ground_state": {"method": "r²SCAN+U", "program": "dft", "energy_above_hull_meV_per_atom": 29, "magnetic_order": "ferromagnetic"}, "notes_on_the_results": {"notes": ["The remaining notes are on the crystal's structure and ground state.", "The electrons with a U may settle in several states, and this is the lowest that a search found in this cell."]}, "run_times": {"this_property": ["r²SCAN+U single point with density of states (20 atoms, 100 k-points, 567-point k-mesh for the density of states, spin-polarised): 3.8 min on 16 vCPUs (Intel Xeon)."]}}